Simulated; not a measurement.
{"formula": "NiMn2SnO6", "space_group": "P1", "property": "infrared spectrum", "method": {"name": "r²SCAN+U (U = 2.4 eV on Ni and 1.7 eV on Mn), from the harmonic vibrations at Γ and the Born charges, with those charges from Berry phases, and with the electronic permittivity in HSE06", "program": "dft", "known_error": "In our tests of r²SCAN on 200 measured infrared and Raman lines of 41 crystals, half of the frequencies were within 1.6% and nine in ten within 7%, soft ones worst, but no intensity was compared with a measurement; none of those tests was on a magnet."}, "notes": ["In our tests HSE06's electronic permittivity was 5% below the measured one in MnO, and 7 to 25% below PBEsol+U's in four oxides.", "By symmetry, the optical modes are 27A, seen in both Raman and infrared spectra.", "Only a few kinds of bond are examined in naming a mode's motion, so it may also stretch others.", "The lines are at their harmonic, transverse frequencies. Stability away from Γ wasn't calculated. Intensities are areas, averaged over directions and for a mole of the formula as it's written. A relative one has the largest as 100. Only the main shares of the kinetic energy are given.", "The values leave out spin–orbit coupling.", "The remaining notes are on the crystal's structure and ground state.", "In our tests on oxides, the gap in r²SCAN with a U missed measured ones by 0.5 eV on average, and was about as often too wide as too narrow.", "r²SCAN+U can choose the wrong magnetic order, or give one to a crystal that really has none."], "structure": {"cell": {"a": 5.125, "b": 5.17, "c": 5.452, "alpha": 64.54, "beta": 62.16, "gamma": 60.52}, "sites": [["Ni", "1a", 0, 0, 0], ["Mn", "1a", 0.2953, 0.2949, 0.1045], ["Mn", "1a", 0.7938, 0.7975, 0.6083], ["Sn", "1a", 0.4953, 0.5005, 0.4967], ["O", "1a", 0.0957, 0.3987, 0.8289], ["O", "1a", 0.176, 0.8916, 0.3312], ["O", "1a", 0.4187, 0.7098, 0.7952], ["O", "1a", 0.5737, 0.2081, 0.2957], ["O", "1a", 0.6876, 0.0957, 0.8051], ["O", "1a", 0.9026, 0.5869, 0.3128]], "relaxed_in": "r²SCAN+U (U = 2.4 eV on Ni and 1.7 eV on Mn)", "starting_structure": "a calculated one from the Alexandria database"}, "values": {"infrared_active_lines": 27, "strongest_line_cm-1": 480, "its_intensity_km_per_mol": 1801, "total_intensity_km_per_mol": 7664, "highest_polar_longitudinal_frequency_cm-1": 722, "lines": [{"frequency_cm-1": 165, "symmetry": "A", "relative_intensity": 0, "raman_active": true, "kinetic_energy": "Mn 32%, Ni 32%, Sn 32%"}, {"frequency_cm-1": 202, "symmetry": "A", "relative_intensity": 2, "raman_active": true, "kinetic_energy": "Ni 44%, Sn 31%, Mn 19%"}, {"frequency_cm-1": 207, "symmetry": "A", "relative_intensity": 0, "raman_active": true, "kinetic_energy": "Ni 40%, Sn 35%, Mn 19%"}, {"frequency_cm-1": 222, "symmetry": "A", "relative_intensity": 4, "raman_active": true, "kinetic_energy": "Mn 43%, Ni 23%, Sn 22%"}, {"frequency_cm-1": 234, "symmetry": "A", "relative_intensity": 1, "raman_active": true, "kinetic_energy": "Mn 48%, Ni 38%"}, {"frequency_cm-1": 244, "symmetry": "A", "relative_intensity": 1, "raman_active": true, "kinetic_energy": "Mn 51%, Ni 29%"}, {"frequency_cm-1": 265, "symmetry": "A", "relative_intensity": 4, "raman_active": true, "kinetic_energy": "O 90%"}, {"frequency_cm-1": 277, "symmetry": "A", "relative_intensity": 11, "raman_active": true, "kinetic_energy": "O 58%, Mn 25%"}, {"frequency_cm-1": 292, "symmetry": "A", "relative_intensity": 16, "raman_active": true, "kinetic_energy": "O 45%, Mn 43%"}, {"frequency_cm-1": 305, "symmetry": "A", "relative_intensity": 0, "raman_active": true, "kinetic_energy": "O 76%, Mn 15%", "motion": "stretches Mn–O"}, {"frequency_cm-1": 311, "symmetry": "A", "relative_intensity": 10, "raman_active": true, "kinetic_energy": "O 47%, Mn 27%, Sn 17%"}, {"frequency_cm-1": 322, "symmetry": "A", "relative_intensity": 5, "raman_active": true, "kinetic_energy": "O 48%, Mn 47%"}, {"frequency_cm-1": 339, "symmetry": "A", "relative_intensity": 10, "raman_active": true, "kinetic_energy": "O 55%, Mn 30%"}, {"frequency_cm-1": 364, "symmetry": "A", "relative_intensity": 33, "raman_active": true, "kinetic_energy": "O 82%"}, {"frequency_cm-1": 379, "symmetry": "A", "relative_intensity": 20, "raman_active": true, "kinetic_energy": "O 95%"}, {"frequency_cm-1": 403, "symmetry": "A", "relative_intensity": 8, "raman_active": true, "kinetic_energy": "O 70%, Mn 27%"}, {"frequency_cm-1": 424, "symmetry": "A", "relative_intensity": 15, "raman_active": true, "kinetic_energy": "O 95%", "motion": "stretches Mn–O"}, {"frequency_cm-1": 445, "symmetry": "A", "relative_intensity": 26, "raman_active": true, "kinetic_energy": "O 90%", "motion": "stretches Sn–O"}, {"frequency_cm-1": 480, "symmetry": "A", "relative_intensity": 100, "raman_active": true, "kinetic_energy": "O 75%, Mn 22%", "motion": "stretches Mn–O"}, {"frequency_cm-1": 487, "symmetry": "A", "relative_intensity": 5, "raman_active": true, "kinetic_energy": "O 97%", "motion": "stretches Mn–O and Sn–O"}, {"frequency_cm-1": 504, "symmetry": "A", "relative_intensity": 36, "raman_active": true, "kinetic_energy": "O 93%", "motion": "stretches Mn–O"}, {"frequency_cm-1": 506, "symmetry": "A", "relative_intensity": 59, "raman_active": true, "kinetic_energy": "O 88%", "motion": "stretches Mn–O"}, {"frequency_cm-1": 534, "symmetry": "A", "relative_intensity": 25, "raman_active": true, "kinetic_energy": "O 93%", "motion": "stretches Sn–O and Mn–O"}, {"frequency_cm-1": 551, "symmetry": "A", "relative_intensity": 7, "raman_active": true, "kinetic_energy": "O 93%", "motion": "stretches Mn–O"}, {"frequency_cm-1": 594, "symmetry": "A", "relative_intensity": 3, "raman_active": true, "kinetic_energy": "O 95%", "motion": "stretches Sn–O and Mn–O"}, {"frequency_cm-1": 616, "symmetry": "A", "relative_intensity": 1, "raman_active": true, "kinetic_energy": "O 95%", "motion": "stretches Sn–O and Mn–O"}, {"frequency_cm-1": 631, "symmetry": "A", "relative_intensity": 23, "raman_active": true, "kinetic_energy": "O 97%", "motion": "stretches Sn–O and Mn–O"}]}, "ground_state": {"method": "r²SCAN+U", "program": "dft", "energy_above_hull_meV_per_atom": 69, "magnetic_order": "ferrimagnetic"}, "notes_on_the_results": {"notes": ["The Born charges, as means over directions and each element's atoms, are 2.09 for Ni, 3.29 for Mn, 4.15 for Sn and −2.14 for O. A line's dipole needn't follow from the mean Born charges, since their principal values run from 2.43 to 3.91 for Mn and from −4.07 to −1.14 for O."]}, "run_times": {"this_property": ["r²SCAN+U finite-difference Γ-point phonons with their ground state (10 atoms, 392 k-points, spin-polarised): 27 min on 16 vCPUs (Intel Xeon).", "r²SCAN+U single point with Berry-phase polarisation, 61 runs (10 atoms, 392 k-points, spin-polarised): 16 to 87 s each on 16 vCPUs, summing to 40 min.", "HSE06 single point (10 atoms, 100 k-points, spin-polarised): 5.6 min on 16 vCPUs (Intel Xeon).", "HSE06 DFPT permittivity and Born charges with their ground state (10 atoms, 100 k-points, further k-points of its own for the field's response, spin-polarised): 12 min on 32 vCPUs (Intel Xeon).", "Together these used 26 vCPU-hours."]}}